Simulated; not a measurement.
{"formula": "Cs2Mo3As3", "space_group": "P-6m2", "property": "surface energy and work function", "of": {"face": "(2 1 -3 0)", "terminations": ["As (out of CsAs2), with As (out of CsMoAs) at 0.61 Å, Mo (out of CsMo) at 1.33 Å, Mo (out of MoAs) at 1.71 Å and As at 2.32 Å beneath it as cut", "As, with As (out of MoAs) at 0.54 Å, Cs (out of CsMo) at 0.95 Å, Mo at 1.38 Å, CsMo (out of CsMoAs) at 1.64 Å, Cs at 1.77 Å, CsAs (out of CsAs2) at 2.29 Å and Mo at 2.54 Å beneath it as cut"]}, "method": {"name": "r²SCAN+rVV10 on a slab", "program": "dft", "known_error": "In our r²SCAN tests, work functions were 0.2 eV too low on average and up to 0.7 (37 faces of 16 crystals), and five elements' mean surface energies within 21% of measurement; compounds' are untested."}, "notes": ["The surface stress is rough: in our test on one face of a metal, it went from 0.8 to 1.9 N/m with the mesh and the thickness.", "The cut isn't flat, but goes round some atoms.", "The cut breaks 19.0 Cs–As (3.53 to 3.86 Å) bonds per nm², for the two new faces together.", "The slab's two sides differ, so its energy and stress are their means, and any pair of numbers is in the order of the terminations.", "The slab is bare and stoichiometric. A learned potential (PET-OMat) chose its cut and starting positions, from which r²SCAN+rVV10 relaxed it, with its middle held. A reconstruction may have been missed, and no other thickness was tried."], "values": {"mean_surface_energy_J_per_m2": 0.61, "work_function_eV": [3.89, 2.67], "mean_tensile_surface_stress_averaged_over_directions_N_per_m": 0.2, "outer_atoms_move_out_from_slab_middle_A": [{"As": -0.18}, {"As": 0.07}]}, "structure": {"cell": {"a": 10.752, "c": 4.441}, "sites": [["Cs", "1a", 0, 0, 0], ["Cs", "3k", 0.2052, 0.7948, 0.5], ["Mo", "3j", 0.7552, 0.2448, 0], ["Mo", "3k", 0.5833, 0.4167, 0.5], ["As", "3j", 0.5048, 0.4952, 0], ["As", "3k", 0.8307, 0.1693, 0.5]], "relaxed_in": "r²SCAN+rVV10", "starting_structure": "a calculated one from the Open Quantum Materials Database", "slab": {"atoms": 48, "thickness_A": 10.6, "surface_cell": {"a": 4.44, "b": 28.45, "gamma": 90.0}}}, "ground_state": {"method": "r²SCAN+rVV10", "program": "dft", "energy_above_hull_meV_per_atom": 0, "magnetic_order": "none"}, "notes_on_the_results": {"notes": ["Another cut of this face gives 0.68 J/m², as the mean of its two sides."]}, "run_times": {"this_property": ["The learned potential PET-OMat, first guess at the structure, which DFT may not use (16 atoms): 7 s on 4 vCPUs (AMD EPYC).", "The learned potential PET-OMat, screening and relaxations of candidate slabs, 3 runs (at most 112 atoms): from 67 s (1 face) to 4.7 min (10 faces) on 16 vCPUs (AMD EPYC), summing to 7.9 min.", "r²SCAN+rVV10 relaxation in a fixed cell, 5 runs (cell with vacuum): from 79 s (32 atoms, 18 k-points, 9 steps) to 9.1 min (48 atoms, 18 k-points, 9 steps) on 16 vCPUs, summing to 20 min.", "r²SCAN+rVV10 single point, 9 runs: from 39 s (32 atoms, 39 k-points, cell with vacuum) to 5.0 min (48 atoms, 26 k-points, cell with vacuum) on 16 vCPUs, summing to 17 min.", "Together these used 12 vCPU-hours.", "These runs were for 5 cuts of its faces together."]}}